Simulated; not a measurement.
{"formula": "SrMgAl", "space_group": "Imm2", "property": "plasma frequency and Fermi velocity", "method": {"name": "r²SCAN", "program": "The DFT code and BoltzTraP2 26.3.1", "known_error": "In our tests on 28 metals, its plasma frequencies missed the measured ones by 13% in the median and were mostly too high, most of all in the magnets Fe and FeSn, at 1.7 and 2.6 times the measured."}, "notes": ["BoltzTraP2 interpolated the bands from 531 irreducible k-points. The sums over the Fermi surface are at 300 K, without spin–orbit coupling. The plasma frequency is Drude's, unscreened. All electrons are taken to have one mean free path λ, which isn't calculated. Correlations that make electrons heavier are left out.", "These are the figures of the magnetic order that is given, and can change much with that order."], "caution": "The crystal's structure or ground state is in some doubt; see the notes after the results.", "values": {"plasma_frequency_eV": 3.11, "rms_fermi_velocity_1e5_m_per_s": 4.93, "resistivity_times_mean_free_path_1e-16_ohm_m2": 26.5, "lowest_plasma_frequency_eV": 2.65, "highest_plasma_frequency_eV": 3.63, "resistivity_times_mean_free_path_along_best_axis_1e-16_ohm_m2": 21.6, "resistivity_times_mean_free_path_along_worst_axis_1e-16_ohm_m2": 35.7, "spin_polarisation_of_current_percent": 15}, "structure": {"cell": {"a": 5.039, "b": 7.972, "c": 8.578}, "sites": [["Sr", "2a", 0, 0, 0], ["Sr", "2b", 0, 0.5, 0.0844], ["Mg", "4d", 0, 0.2047, 0.382], ["Al", "4d", 0, 0.3209, 0.7121]], "relaxed_in": "r²SCAN", "starting_structure": "a calculated one from the Alexandria database"}, "ground_state": {"method": "r²SCAN", "program": "dft", "energy_above_hull_meV_per_atom": 50, "magnetic_order": "ferromagnetic", "kind_of_order_is_decided_in_this_method": false}, "notes_on_the_results": {"notes": ["The plasma frequency is 3.63 eV along a, 2.97 along b and 2.65 along c, with a root mean square of 3.11.", "The resistivity times λ is 21.6 × 10⁻¹⁶ Ω m² along a, 25.6 along b and 35.7 along c, with a harmonic mean of 26.5.", "The mean plasma frequency is 2.36 eV for the majority spin and 2.03 eV for the minority spin, which add in squares. In these sums the two spins have 0.26 and 0.18 states per eV and atom, with root-mean-square velocities of 4.85 and 5.04 × 10⁵ m/s. With one relaxation time, the current's spin polarisation is 15%, in favour of the majority spin.", "The remaining notes are on the crystal's structure and ground state.", "Another structure of this formula, one from Alexandria in space group Imma, lies 15 meV per atom below the crystal.", "The magnetic order is undecided, since no order with opposed spins was tried. DFT often gives a metal weak moments that the real one lacks, so this one's may not be real."]}, "run_times": {"this_property": ["r²SCAN single point with band energies, 5 runs (6 atoms, 576 k-points, spin-polarised): from 19 s (bands at 320 k-points) to 49 s (bands at 531 k-points) on 16 vCPUs, summing to 2.5 min.", "BoltzTraP2, band interpolation and Boltzmann transport, 3 runs (6 atoms, 8 bands): from 4 s (200 irreducible k-points) to 6 s (531 irreducible k-points) on 4 vCPUs (AMD EPYC), summing to 15 s.", "Together these used 42 vCPU-minutes."]}}